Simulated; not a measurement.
{"property": "core-level binding energies and their shifts (XPS)", "surface": "amorphous SiO₂ with 4.1 OH per nm²", "species": "What this step leaves on the surface.", "step": "First ligand exchange, on amorphous SiO₂ with 4.1 OH per nm²: Si(OEt)₄ binds at O–H and loses OEt as EtOH", "equation": "O–H* + Si(OEt)₄ → O–Si(OEt)₃* + EtOH", "notation": "A star marks what is bound to the surface. OEt is ethoxo.", "molecules": ["Si(OEt)₄, tetraethoxysilane (TEOS)", "EtOH, ethanol"], "structure_from": "r²SCAN+rVV10 in our DFT code relaxed it, after a search with a learned potential. In that functional the step's energy is -1.05 eV, where a negative one is downhill. That doesn't show that the step occurs, and the product may have lower forms.", "series": ["Core levels after a step on several surfaces: Si(OEt)₄ binds at X–H and loses OEt as EtOH, changing the surface", "Core levels after a step on amorphous SiO₂ with 4.1 OH per nm²: SiL₄ binds at O–H and loses L as HL, changing the ligand L", "Core levels after a step on amorphous SiO₂ with 4.1 OH per nm²: a precursor of Si binds at O–H and loses OEt as EtOH, changing the rest of the precursor", "Core levels after a step on amorphous SiO₂ with 4.1 OH per nm²: Si(OEt)₄ loses one OEt after another, the first as it arrives from the gas, changing the number of ligands already lost"], "slab": "The slab was cut from a glass that the learned potential PET-MAD-S 1.6 quenched from the melt, and that r²SCAN+rVV10 relaxed to zero stress. Its lower part is held, and the cut bonds there are capped with H or OH. That potential chose which silanols to condense, and annealed the top, and r²SCAN+rVV10 then chose among several forms. Here its cell has 63 O, 30 Si, 26 H and 6 C in all, on 1.45 nm², which makes 0.69 of the added species per nm². This is one patch of 1.5 nm² of one glass, whose sites differ from each other and from other patches'. It has strained small rings, and hollows about 5 Å deep. The clean face is metastable, as a rearranged form of a slab of 101 atoms lies about 1.6 eV lower in r²SCAN+rVV10.", "definition": "A binding energy is the energy that takes one electron out of that atom's core shell, with the other electrons relaxed and the nuclei held, as in the main line of an X-ray photoelectron spectrum (XPS). It counts from the clean face's vacuum level, with the substrate's own lines held where they are on the clean face, as spectra are aligned in practice. A measured spectrum counts from the sample's Fermi level, and so lies several eV lower, so it's the distances between the lines here, the substrate's included, that compare with one. A shift is this line less the other, so that a positive one is a higher binding energy. Its initial-state part is the change in the depth of the shell's Kohn–Sham level without a hole, and its final-state part is the rest, which is negative where the hole is better screened. Satellites, multiplets and vibrations are left out.", "method": "Plane-wave PAW DFT in VASP 6.6.1, in r²SCAN, HSE06 and PBEsol, all on that one structure, with a cutoff of 450 eV, real-space projectors, Gaussian smearing of 0.05 eV, the Γ point, and the Coulomb kernel cut off across the vacuum. The PAW files are O, Si_GW, H and C. Each energy is the difference of two self-consistent total energies, with and without the hole (ΔSCF). The hole is spherical and has no spin, and the rest of the core is frozen. The runs have no spin. The electron leaves the slab. Our own classical correction turns the thin slab, with a hole in every cell, into a thick solid with one hole. It treats the hole as a charge in a layered dielectric (after Komsa and Pasquarello, Phys. Rev. Lett. 110, 095505, 2013), whose permittivity is the slab's own answer to a field in r²SCAN. With a hole the bands' fillings are held, with few or no empty bands, so VASP's warnings of too few bands and of their order are expected. The energy is minimised until a step gains under 3 meV, or for at most 16 steps (twice, if those still gain over 30), in PBEsol from the ground state's orbitals, and then in each other functional from the last one's. That aims at the state which grows out of the ground state, though where the hole pulls an empty level down, electrons can drift into it. Charges are Bader's, from critic2, and count the hole's own. They're only a rough guide to a shift, since a hole makes its atom's basin swell, and the border between two atoms of one element moves easily. So a species' gain of Bader electrons overstates what the hole draws from the slab, most of all where its atom is bonded to the surface. A bond here is a distance within about 0.4 Å of the sum of two covalent radii. For H that is 0.3 Å, so a line's fragment may be named without an H that bridges to the surface.", "scale": "The calculation gives only differences, so each functional is made to match one measured line of each element, which no shift depends on: Si 2p3/2 at 107.1 eV in SiH4 gas (our estimate from the 107.3 eV that Ozaki et al., 2016 give for Si 2p, which we take for the doublet's centre); O 1s at 539.9 eV in H2O gas (as given by Ozaki et al., 2016); C 1s at 290.84 eV in CH4 gas (as given by Wang and Chong, 2025).", "known_errors": "Our lab check was on OH, water and small molecules on oxides, half of them on TiO₂. r²SCAN missed 14 measured shifts between two lines of one element in one sample by 0.30 eV on average, or 11% of their mean size (HSE06 by 0.31 eV and PBEsol by 0.29 eV), and by 1.1 at most, and had the right sign in 14 of the 14 of 0.2 eV or more. It missed 4 distances between lines of unlike elements by 0.34 eV on average, or 0.16% (HSE06 by 0.26 eV and PBEsol by 0.53 eV), and by 0.5 at most. That met our own marks. It had no case like this one, with such a species on this sort of substrate, so these values' errors may be larger. On the molecules by which we chose the PAW files, r²SCAN's shifts differed on average from those of all-electron PySCF, whose whole core relaxes, by 0.18 eV for Si (7%; 6 molecules; 0.11 eV in the final-state part alone), 0.03 eV for O (2%; 8 molecules; 0.05 eV in the final-state part alone) and 0.05 eV for C (1%; 10 molecules; 0.03 eV in the final-state part alone). In tests on a few insulators and semiconductors, a line moved by 0.03 eV on average and 0.16 at most with the holes twice as far apart, at the same coverage (21 holes, in PBEsol); by 0.03 eV on average and 0.10 at most with a thicker slab (9 holes, in PBEsol); by 0.01 eV on average and 0.08 at most with a finer k-mesh (15 holes, in PBEsol); by 0.03 eV on average and 0.13 at most with a cutoff of 600 eV and exact projectors (9 holes, in r²SCAN). Between our thin slabs of one compound, the distance of the substrate's own lines from each other varies by up to about 0.4 eV (0.7 in SrTiO₃). No shift of a surface species from a free molecule was checked against measurements, and such a one also has the error of the face's vacuum level. The lines are for this coverage, and include the field of the species in the other cells. In three PBEsol tests outside metals, a quarter of the coverage moved a line by 0.14 to 0.37 eV, or 14 to 27% of the species' change to the vacuum level. A line also depends on its structure: bonds 0.02 Å shorter moved one molecule's Hf 4f by 0.22 eV.", "substrate": {"about": "Its own lines are of a hole on one atom near the clean slab's middle, which is only 5 Å under its outermost atoms, moved by their initial-state shifts to the mean of that element's atoms there.", "binding_energy_eV": {"Si 2p3/2": {"r²SCAN": 108.86, "HSE06": 108.91, "PBEsol": 108.59}, "O 1s": {"r²SCAN": 538.2, "HSE06": 538.17, "PBEsol": 538.16}}, "standard_deviation_of_those_atoms'_levels_in_r²SCAN_eV": {"Si": 0.18, "O": 0.16}, "electronic_permittivity_in_the_slab's_middle_in_r²SCAN": 2.3, "change_of_the_vacuum_level_from_the_clean_face's_in_r²SCAN_eV": -0.32}, "lines": [{"line": "Si 2p3/2", "atom": "Si1", "which_is": "Si in C6H15O3Si, bonded to 3 O, and to O of the surface", "atoms_like_it_with_itself": 1, "bond_lengths_ang": {"O": [1.62, 1.62, 1.64], "surface O": [1.62]}, "height_over_the_clean_face's_outermost_heavy_atom_ang": 0.2, "binding_energy_eV": {"r²SCAN": 108.06, "HSE06": 108.11, "PBEsol": 107.86}, "shifts": [{"from": "the substrate's own line", "eV": {"r²SCAN": -0.8, "HSE06": -0.8, "PBEsol": -0.73}, "initial-state_part_in_r²SCAN_eV": -0.89, "final-state_part_in_r²SCAN_eV": 0.09}, {"from": "free Si(OEt)4's Si bonded to 4 O", "eV": {"r²SCAN": 0.56, "HSE06": 0.56, "PBEsol": 0.5}, "initial-state_part_in_r²SCAN_eV": 1.13, "final-state_part_in_r²SCAN_eV": -0.57}], "in_r²SCAN": {"bader_charge_without_and_with_the_hole_e": [3.21, 3.44], "species'_gain_of_bader_electrons_with_the_hole": 0.2, "correction_for_the_hole's_images_already_included_eV": 2.4}}, {"line": "O 1s", "atom": "O2", "which_is": "O in C6H15O3Si, bonded to C and Si", "atoms_like_it_with_itself": 2, "bond_lengths_ang": {"C": [1.44], "Si": [1.62]}, "height_over_the_clean_face's_outermost_heavy_atom_ang": 1.5, "binding_energy_eV": {"r²SCAN": 537.75, "HSE06": 537.74, "PBEsol": 537.81}, "shifts": [{"from": "the substrate's own line", "eV": {"r²SCAN": -0.45, "HSE06": -0.43, "PBEsol": -0.35}, "initial-state_part_in_r²SCAN_eV": -0.57, "final-state_part_in_r²SCAN_eV": 0.12}, {"from": "free Si(OEt)4's O bonded to C and Si", "eV": {"r²SCAN": 0.19, "HSE06": 0.2, "PBEsol": 0.15}, "initial-state_part_in_r²SCAN_eV": 0.73, "final-state_part_in_r²SCAN_eV": -0.54}], "in_r²SCAN": {"bader_charge_without_and_with_the_hole_e": [-1.39, -0.78], "species'_gain_of_bader_electrons_with_the_hole": 0.08, "range_of_the_like_atoms'_initial-state_shifts_from_this_one_eV": [0.0, 0.08], "correction_for_the_hole's_images_already_included_eV": 2.47}}, {"line": "O 1s", "atom": "O3", "which_is": "O in C6H15O3Si, bonded to C and Si", "atoms_like_it_with_itself": 1, "bond_lengths_ang": {"C": [1.45], "Si": [1.64]}, "hydrogen_bonds": ["accepted from O, 1.75 Å from the H"], "height_over_the_clean_face's_outermost_heavy_atom_ang": 0.7, "binding_energy_eV": {"r²SCAN": 538.16, "HSE06": 538.14, "PBEsol": 538.23}, "shifts": [{"from": "the substrate's own line", "eV": {"r²SCAN": -0.05, "HSE06": -0.03, "PBEsol": 0.07}, "initial-state_part_in_r²SCAN_eV": -0.03, "final-state_part_in_r²SCAN_eV": -0.02}, {"from": "free Si(OEt)4's O bonded to C and Si", "eV": {"r²SCAN": 0.6, "HSE06": 0.6, "PBEsol": 0.57}, "initial-state_part_in_r²SCAN_eV": 1.27, "final-state_part_in_r²SCAN_eV": -0.67}], "in_r²SCAN": {"bader_charge_without_and_with_the_hole_e": [-1.39, -0.79], "species'_gain_of_bader_electrons_with_the_hole": 0.1, "correction_for_the_hole's_images_already_included_eV": 2.45}}, {"line": "C 1s", "atom": "C4", "which_is": "C in C6H15O3Si, bonded to 2 H, O and C", "atoms_like_it_with_itself": 3, "bond_lengths_ang": {"H": [1.09, 1.09], "O": [1.44], "C": [1.51]}, "height_over_the_clean_face's_outermost_heavy_atom_ang": 1.5, "binding_energy_eV": {"r²SCAN": 292.04, "HSE06": 292.09, "PBEsol": 291.98}, "shifts": [{"from": "free Si(OEt)4's C bonded to 2 H, O and C", "eV": {"r²SCAN": 0.04, "HSE06": 0.05, "PBEsol": -0.01}, "initial-state_part_in_r²SCAN_eV": 0.61, "final-state_part_in_r²SCAN_eV": -0.57}], "in_r²SCAN": {"bader_charge_without_and_with_the_hole_e": [0.52, -0.55], "species'_gain_of_bader_electrons_with_the_hole": 0.06, "range_of_the_like_atoms'_initial-state_shifts_from_this_one_eV": [-0.07, 0.22], "correction_for_the_hole's_images_already_included_eV": 2.5}}, {"line": "C 1s", "atom": "C5", "which_is": "C in C6H15O3Si, bonded to 3 H and C", "atoms_like_it_with_itself": 3, "bond_lengths_ang": {"H": [1.09, 1.09, 1.09], "C": [1.51]}, "height_over_the_clean_face's_outermost_heavy_atom_ang": 1.5, "binding_energy_eV": {"r²SCAN": 290.31, "HSE06": 290.33, "PBEsol": 290.27}, "shifts": [{"from": "free Si(OEt)4's C bonded to 3 H and C", "eV": {"r²SCAN": -0.12, "HSE06": -0.12, "PBEsol": -0.17}, "initial-state_part_in_r²SCAN_eV": 0.46, "final-state_part_in_r²SCAN_eV": -0.58}], "in_r²SCAN": {"bader_charge_without_and_with_the_hole_e": [0.05, -1.1], "species'_gain_of_bader_electrons_with_the_hole": 0.04, "range_of_the_like_atoms'_initial-state_shifts_from_this_one_eV": [-0.18, 0.15], "correction_for_the_hole's_images_already_included_eV": 2.5}}, {"line": "O 1s", "atom": "O6", "which_is": "surface O bonded to Si, and to Si of the species", "atoms_like_it_with_itself": 1, "bond_lengths_ang": {"Si": [1.6], "species Si": [1.62]}, "height_over_the_clean_face's_outermost_heavy_atom_ang": -0.4, "binding_energy_eV": {"r²SCAN": 537.94, "HSE06": 537.91, "PBEsol": 537.92}, "shifts": [{"from": "the substrate's own line", "eV": {"r²SCAN": -0.27, "HSE06": -0.26, "PBEsol": -0.24}, "initial-state_part_in_r²SCAN_eV": -0.33, "final-state_part_in_r²SCAN_eV": 0.06}], "in_r²SCAN": {"bader_charge_without_and_with_the_hole_e": [-1.62, -0.9], "correction_for_the_hole's_images_already_included_eV": 2.32}}], "agreement_of_the_functionals": {"shifts_whose_sign_they_agree_on": 7, "shifts_whose_sign_they_disagree_on": 0, "other_shifts_within_0.1_eV_of_zero_in_one_or_more": 2, "their_mean_span": "0.06 eV, or 19% of the shifts' mean size"}, "clean_face's_top_atoms'_binding_energies_in_r²SCAN_eV": ["O bonded to H and Si, 0.0 Å deep: 537.80", "O bonded to H and Si, 0.4 Å deep: 538.92", "Si bonded to 4 O, 1.7 Å deep: 108.88", "O bonded to 2 Si, 2.8 Å deep: 538.15"], "structure": {"about": "In Å, with z along the outward normal. The atoms with lines are numbered, and the rest of the species and the slab's nearest atoms follow.", "cell_ang": [[12.048, 0.0, 0.0], [-0.184, 12.041, 0.0], [0.0, 0.0, 24.0]], "atoms": ["Si1 0.00 0.00 0.00", "O2 0.48 -0.82 1.31", "O3 -0.38 1.51 0.52", "C4 1.08 -2.12 1.28", "C5 0.04 -3.22 1.24", "O6 -1.29 -0.75 -0.65", "C 3.16 0.61 0.09", "C 2.30 0.92 -1.11", "O 1.10 0.12 -1.18", "H 4.08 1.19 0.05", "H 2.64 0.84 1.02", "H 3.44 -0.45 0.10", "H 2.01 1.98 -1.12", "H 2.84 0.72 -2.04", "C -2.29 1.12 2.01", "C -0.93 1.75 1.84", "H -2.99 1.45 1.24", "H -2.23 0.03 1.96", "H -2.70 1.39 2.98", "H -0.99 2.84 1.94", "H -0.22 1.37 2.58", "H -0.55 -3.17 0.33", "H 0.53 -4.19 1.29", "H -0.64 -3.13 2.09", "H 1.69 -2.19 2.18", "H 1.75 -2.19 0.42", "Si -2.23 -0.91 -1.94", "H -0.88 2.93 -0.36", "H -3.26 3.34 -0.50", "O -10.59 0.29 -4.23", "O -1.83 0.22 -3.01", "O -2.01 -2.43 -2.53", "O -3.77 -0.64 -1.55", "O -1.48 3.68 -0.55", "H -5.00 2.11 -0.36", "O -5.27 1.18 -0.24", "O -10.08 -4.17 -1.53", "O -6.30 -0.88 -1.46", "O -10.84 2.94 -3.76", "O -12.19 -5.95 -0.97", "O -9.59 -2.04 -3.15", "O -7.79 -2.97 -1.47", "O -4.19 3.50 -0.77", "Si -10.54 -1.34 -4.27", "Si -8.99 -3.39 -2.45", "Si -5.15 0.25 -1.53", "Si -11.19 -5.22 -2.03", "Si -11.25 1.69 -4.75", "O -12.16 -4.35 -3.01"]}, "run_times": ["the ground state of a slab in VASP, in PBEsol and then r²SCAN and then HSE06, with its answer to a field (125 atoms): 1,182 s on 16 vCPUs (AMD EPYC).", "a core hole of a slab in VASP, in PBEsol and then r²SCAN and then HSE06, 6 runs (125 atoms): 479 to 637 s each on 16 vCPUs (AMD EPYC, Intel Xeon)."]}